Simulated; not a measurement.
{"formula": "Sr2Ca3Bi2Cu4O12", "space_group": "I4/mmm", "property": "phonon spectrum", "method": {"name": "harmonic phonons by finite displacements in r²SCAN+rVV10", "program": "Our DFT code for the forces and phonopy 4.13 for the interpolation, with our own scripts for the force constants and sums", "known_error": "In our tests of r²SCAN, 11 of 136 crystals with a measured structure had an imaginary mode, and in 7 crystals whose lowest mode was at 20i to 73i cm⁻¹, VASP's lay within 9 cm⁻¹ of it."}, "notes": ["The force constants are from frozen waves at 5 distinct wavevectors, on a superlattice that is at least 7 Å across.", "Its magnetic state has less symmetry than its space group, as has any distortion that comes with it, which can split modes, and where it makes two kinds of one named point, the softer is listed.", "The electrons are smeared by 0.15 eV, which weakens any anomaly that comes from the Fermi surface.", "The zone's boundary is listed only where a wave doubles the cell.", "The k-points can move a metal's low modes far: in our tests a denser mesh raised one by half in one metal, and made a large imaginary one real in another.", "The spectrum is that of this magnetic state, and weak moments that the real metal lacks could hide an instability.", "The dispersion's lines are in the reciprocal axes of the conventional cell, and run from Γ up to the wave that doubles the primitive cell. A point with * is interpolated, which is least sure for the lowest branches, and can make a real mode imaginary. On a superlattice under 10 Å across, a low mode with * can be off by half or more, as one was in our test of HfVGe. The moments make some equivalent directions unlike. Each line is only one of those, and its indices don't say which.", "A negative frequency is an imaginary one.", "Wavevectors q are in the reciprocal axes of the conventional cell.", "The vibrations are calculated without spin–orbit coupling, which can shift them with such heavy atoms.", "The remaining notes are on the crystal's structure and ground state.", "r²SCAN binds monovalent Cu in oxides too weakly against divalent Cu and the metal, by about 0.1 eV for each Cu atom in our test against measurement. So it makes Cu₂O unstable against CuO and Cu, though the real one is stable.", "Without a U, r²SCAN+rVV10 can turn an insulating oxide or halide with moments into a metal.", "r²SCAN+rVV10 can give a metal moments that are too large, or that the real one lacks, and can choose the wrong order."], "caution": "Some of these results are doubtful; see the notes after them.", "structure": {"cell": {"a": 3.756, "c": 43.32}, "sites": [["Sr", "4e", 0, 0, 0.1505], ["Ca", "2a", 0, 0, 0], ["Ca", "4e", 0, 0, 0.0735], ["Bi", "4e", 0, 0, 0.2853], ["Cu", "4e", 0, 0, 0.3915], ["Cu", "4e", 0, 0, 0.4633], ["O", "4e", 0, 0, 0.2131], ["O", "4e", 0, 0, 0.3322], ["O", "8g", 0, 0.5, 0.0364], ["O", "8g", 0, 0.5, 0.1091]], "relaxed_in": "r²SCAN+rVV10", "starting_structure": "a calculated one from the Materials Project"}, "values": {"has_imaginary_modes": true, "most_imaginary_frequency_cm-1": -267, "most_imaginary_at": "q = (1/2, 1/2, 0)", "highest_frequency_cm-1": 680, "optical_frequencies_at_gamma_cm-1": [-245, -245, -233, -233, 25, 25, 44, 44, 56, 63, 63, 76, 84, 84, 104, 110, 110, 115, 116, 142, 142, 149, 149, 155, 165, 167, 200, 207, 207, 209, 210, 210, 214, 214, 225, 225, 235, 235, 248, 259, 266, 270, 289, 295, 302, 340, 356, 357, 360, 360, 364, 364, 368, 368, 377, 390, 593, 595, 675, 675, 677, 677, 679, 679, 680, 680], "frequencies_at_zone_boundary_cm-1": {"q = (1/2, 1/2, 0)": [-267, -267, -252, -252, 92, 92, 97, 97, 99, 99, 129, 140, 142, 146, 147, 147, 147, 152, 159, 166, 172, 173, 173, 178, 183, 183, 199, 214, 214, 220, 220, 223, 223, 225, 225, 240, 240, 242, 251, 251, 252, 254, 264, 265, 275, 276, 276, 340, 340, 348, 348, 359, 359, 370, 370, 441, 461, 481, 495, 523, 527, 537, 537, 561, 561, 579, 580, 607, 607], "q = (0, 0, 1)": [-245, -245, -233, -233, 11, 11, 21, 21, 30, 40, 45, 45, 64, 64, 83, 84, 84, 102, 110, 110, 115, 116, 142, 142, 149, 149, 155, 165, 166, 201, 207, 207, 209, 210, 210, 214, 214, 225, 225, 235, 235, 246, 259, 268, 276, 289, 290, 296, 345, 356, 357, 360, 360, 364, 364, 368, 368, 376, 390, 593, 595, 675, 675, 677, 677, 679, 679, 680, 680], "q = (1/2, 0, 1/2)": [-44, -44, 83, 86, 96, 100, 100, 100, 105, 113, 118, 118, 118, 123, 130, 140, 149, 168, 168, 176, 187, 191, 191, 193, 197, 198, 198, 200, 215, 218, 218, 222, 229, 232, 237, 243, 249, 253, 259, 261, 274, 279, 284, 300, 306, 316, 318, 325, 330, 333, 342, 342, 347, 352, 354, 393, 405, 420, 435, 504, 507, 512, 513, 581, 581, 654, 657, 659, 661]}, "dispersion_cm-1": {"(ζ, 0, 0)": {"ζ = 0": [-245, -245, -233, -233, 0, 0, 0, 25, 25, 44, 44, 56, 63, 63, 76, 84, 84, 104, 110, 110, 115, 116, 142, 142, 149, 149, 155, 165, 167, 200, 207, 207, 209, 209, 210, 214, 214, 225, 225, 235, 235, 248, 259, 266, 270, 289, 295, 302, 340, 356, 357, 360, 360, 364, 365, 368, 368, 377, 390, 593, 595, 675, 675, 677, 677, 679, 679, 680, 680], "ζ = 1/2*": [-44, -44, 83, 86, 97, 99, 100, 100, 106, 113, 118, 118, 118, 123, 130, 140, 149, 168, 168, 176, 187, 191, 191, 193, 197, 198, 198, 200, 215, 219, 219, 222, 229, 231, 237, 243, 250, 252, 260, 260, 274, 279, 284, 300, 306, 315, 318, 325, 329, 333, 342, 342, 347, 352, 354, 393, 405, 421, 435, 504, 507, 512, 513, 581, 581, 654, 657, 659, 661], "ζ = 1": [-245, -245, -233, -233, 11, 11, 21, 21, 30, 40, 45, 45, 64, 64, 83, 84, 84, 102, 110, 110, 115, 116, 142, 142, 149, 149, 155, 165, 166, 201, 207, 207, 209, 210, 210, 214, 214, 225, 225, 235, 235, 246, 259, 268, 276, 289, 290, 296, 345, 356, 357, 360, 360, 364, 364, 368, 368, 376, 390, 593, 595, 675, 675, 677, 677, 679, 679, 680, 680]}, "(ζ, ζ, 0)": {"ζ = 0": [-245, -245, -233, -233, 0, 0, 0, 25, 25, 44, 44, 56, 63, 63, 76, 84, 84, 104, 110, 110, 115, 116, 142, 142, 149, 149, 155, 165, 167, 200, 207, 207, 209, 209, 210, 214, 214, 225, 225, 235, 235, 248, 259, 266, 270, 289, 295, 302, 340, 356, 357, 360, 360, 364, 365, 368, 368, 377, 390, 593, 595, 675, 675, 677, 677, 679, 679, 680, 680], "ζ = 1/4*": [-256, -242, -233, -230, -39, -38, 72, 73, 74, 82, 98, 106, 120, 123, 123, 124, 142, 143, 147, 158, 162, 162, 175, 185, 186, 193, 195, 209, 211, 218, 222, 223, 228, 229, 230, 235, 240, 250, 254, 256, 260, 266, 274, 281, 282, 284, 289, 296, 299, 299, 299, 301, 311, 336, 338, 405, 415, 424, 430, 582, 583, 612, 615, 619, 619, 634, 636, 644, 644], "ζ = 1/2": [-267, -267, -252, -252, 92, 92, 97, 97, 99, 99, 129, 140, 142, 146, 147, 147, 147, 152, 159, 166, 172, 173, 173, 178, 183, 183, 199, 214, 214, 220, 220, 223, 223, 225, 225, 240, 240, 242, 251, 251, 252, 254, 264, 265, 275, 276, 276, 340, 340, 348, 348, 359, 359, 370, 370, 441, 461, 481, 495, 523, 527, 537, 537, 561, 561, 579, 580, 607, 607]}, "(0, 0, ζ)": {"ζ = 0": [-245, -245, -233, -233, 0, 0, 0, 25, 25, 44, 44, 56, 63, 63, 76, 84, 84, 104, 110, 110, 115, 116, 142, 142, 149, 149, 155, 165, 167, 200, 207, 207, 209, 209, 210, 214, 214, 225, 225, 235, 235, 248, 259, 266, 270, 289, 295, 302, 340, 356, 357, 360, 360, 364, 365, 368, 368, 377, 390, 593, 595, 675, 675, 677, 677, 679, 679, 680, 680], "ζ = 1/2*": [-245, -245, -233, -233, 7, 7, 17, 23, 23, 44, 44, 50, 63, 63, 80, 84, 84, 103, 110, 110, 115, 116, 142, 142, 149, 149, 155, 165, 166, 201, 207, 207, 209, 210, 210, 214, 214, 225, 225, 235, 235, 247, 259, 267, 272, 289, 294, 298, 342, 356, 357, 360, 360, 364, 365, 368, 368, 377, 390, 593, 595, 675, 675, 677, 677, 679, 679, 680, 680], "ζ = 1": [-245, -245, -233, -233, 11, 11, 21, 21, 30, 40, 45, 45, 64, 64, 83, 84, 84, 102, 110, 110, 115, 116, 142, 142, 149, 149, 155, 165, 166, 201, 207, 207, 209, 210, 210, 214, 214, 225, 225, 235, 235, 246, 259, 268, 276, 289, 290, 296, 345, 356, 357, 360, 360, 364, 364, 368, 368, 376, 390, 593, 595, 675, 675, 677, 677, 679, 679, 680, 680]}}, "density_of_states": {"bin_width_cm-1": 40, "percent_of_modes": [1, 3, 9, 10, 10, 15, 10, 8, 8, 3, 3, 1, 1, 2, 4, 3, 4], "percent_imaginary": 5.5}, "mean_frequency_cm-1": null, "zero_point_energy_meV_per_atom": null, "vibrational_entropy_J_per_K_mol_atoms": null, "isochoric_heat_capacity_J_per_K_mol_atoms": null}, "ground_state": {"method": "r²SCAN+rVV10", "program": "our DFT code", "energy_above_hull_meV_per_atom": 64, "magnetic_order": "antiferromagnetic"}, "notes_on_the_results": {"notes": ["The imaginary modes weren't calculated again with more k-points, although too few can make one where the bands are steep.", "There are imaginary modes at 5 of the 5 wavevectors that were calculated. The lowest calculated mode is 267i cm⁻¹ at q = (1/2, 1/2, 0). It has 89% of its kinetic energy on O and 11% on Bi, and moves the atoms mostly perpendicular to c. O moves furthest. So in r²SCAN the crystal would distort at 0 K, but that functional can invent such a mode in a magnetic metal. In our test it gave a stable ferromagnet (hcp Co) a mode of about 250i cm⁻¹ in two codes, where PBEsol has a real one at 266 cm⁻¹.", "The sums over the modes don't count as values, since they need every mode to be real. With every imaginary mode, which is 5.5% of all, taken as a real one of the same size, the sums over the zone give a mean frequency of 275 cm⁻¹, a zero-point energy of 51.1 meV per atom, and at 298 K an entropy of 24.7 and a heat capacity of 21.1 J/(K·mol of atoms). The lowest gap in the spectrum runs from 495 to 504 cm⁻¹.", "It's calculated as a metal, without LO–TO splitting, so if the real crystal has a gap, the top of each band of modes may be too low.", "The forces are those of its calculated antiferromagnetic order at 0 K."]}, "run_times": {"this_property": ["Our DFT code, r²SCAN+rVV10 single point, 97 runs (spin-polarised): from 69 s (46 atoms, 100 k-points) to 14 min (92 atoms, 50 k-points) on 16 vCPUs, summing to 7.8 h.", "phonopy, phonon spectrum and thermal properties from given force constants (23 atoms): 3 s on 4 vCPUs (Intel Xeon).", "phonopy, phonon density of states from given force constants (23 atoms): 2 s on 4 vCPUs (Intel Xeon).", "phonopy, phonon dispersion from given force constants (23 atoms): 1 s on 4 vCPUs (Intel Xeon).", "Together these used 125 vCPU-hours."]}}